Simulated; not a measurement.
{"material": "LaAl₀.₅Lu₀.₅O₃/Ba₀.₅Ca₀.₅SnO₃ on Ba₀.₅Ca₀.₅SnO₃(001)", "family": "junctions of perovskite oxides", "design": {"substrate": "Ba0.5Ca0.5SnO3", "face": "001", "first": "LaAl0.5Lu0.5O3", "second": "Ba0.5Ca0.5SnO3"}, "junction": "LaAl₀.₅Lu₀.₅O₃/Ba₀.₅Ca₀.₅SnO₃ on Ba₀.₅Ca₀.₅SnO₃(001)", "structure": "perovskite", "substrate": "Ba₀.₅Ca₀.₅SnO₃", "face": "(001)", "method": {"program": "dft", "version": "0.2.0 for most permittivities and relaxations of superlattices", "settings": "PAW at 520 eV. Each layer is relaxed in r²SCAN as a strained bulk crystal. Its band edges are those of a dielectric-dependent hybrid, which is PBE0 with its share of exact exchange set once to the inverse of the layer's electronic permittivity in r²SCAN. r²SCAN adds the shifts from a finer k-mesh and from spin–orbit coupling. The potentials at the atoms of an r²SCAN superlattice line up the two layers, whose middles are held while the interfaces relax, and the barriers are the mean of its two interfaces'."}, "check_against_measurements": {"summary": "The barrier for holes was compared with five measured junctions (Schafranek et al., 2011; Treske et al., 2015; Baniecki et al., 2017; Kim et al., 2019; Hoffmann et al., 2026), which are too few for a verdict. Two of the five are photoemission values that their authors think 0.3 and 0.4 eV too small, and two more junctions were left out since laboratories disagree. Its mean error was 0.58 eV in a value, more than the measured values' mean size of 0.34 eV, and 0.43 eV in a change between two junctions, which beats predicting no change (0.73 eV) only through one of the five. Two barriers calculated as 1.1 eV were measured as 0.16 and 0.30 eV, and one calculated as −0.54 eV as 0.15 eV. HSE06, which hadn't been chosen beforehand, did better on the same five, with 0.37 eV in a value and 0.16 eV in a change. The barrier for electrons did worse than predicting no change, with a mean error of 1.2 eV on six junctions, whose values were derived from valence offsets and gaps, or from tunnelling fits that their authors call underestimates (Kim et al., 2017 and 2019; Cho et al., 2021). Alloys and the gaps are unchecked.", "properties": {"barrier for holes": {"bar": "missed, with too few cases, an error in a change of 0.43 eV, against a bar of 0.35 and 0.73 for predicting no change, and an error in a value of 0.58 eV, against a bar of 0.17", "least_change_taken_as_resolved": "0.75 eV"}}, "failed": {"barrier for electrons": "an error in a change of 0.83 eV, against a bar of 0.13 and 0.27 for predicting no change"}}, "warnings": "An alloy is one small ordered cell, the interfaces are undoped, and the atoms don't vibrate. Whether a layer could be grown, or would relax its strain, separate or take another structure, is untested. Each bulk layer keeps a centre of inversion, so a ferroelectric is calculated unpolarised. The superlattice's free planes can polarise. In five junctions with a titanate, barring their moves in the plane changed the r²SCAN line-up by up to 0.05 eV. Relaxed in the DFT code's r²SCAN, eleven alloys' lattice constants lay from 0.1% below to 0.8% above the interpolated ones, so an alloy's strains can be out by that much. Two B cations in equal amounts are in rock-salt order, whose gap may be far from a random alloy's. The layers share an AO plane at one interface and a BO₂ plane at the other, and the barriers are the mean of the two. Those planes leave no charge even where the cations' valences differ, so any electron gas is left out.", "definitions": "The barrier for electrons is the second layer's conduction edge less the first's, and that for holes is the first's valence edge less the second's. Of the four methods, the last is the result, and the only one that the check against measurements speaks of. The substrate only sets the lattice in the plane. Strain is positive under tension, against a lattice that in an alloy is interpolated linearly between calculated ones.", "barriers_from_the_first_layer_into_the_second_eV": {"r²SCAN": {"electrons": -3.097, "holes": 0.855}, "HSE06": {"electrons": -3.411, "holes": 0.788}, "dielectric-dependent hybrid": {"electrons": -3.404, "holes": 0.878}, "that hybrid with spin–orbit coupling": {"electrons": -3.401, "holes": 0.982}}, "calculated_alignment": "staggered (type II)", "layers": [{"material": "LaAl₀.₅Lu₀.₅O₃", "is_an_ordered_model_of_an_alloy": true, "strains_along_the_cell_vectors_in_the_plane_percent": [1.38, 1.38], "principal_strains_in_the_plane_percent": [1.38, 1.38], "strain_along_the_growth_percent": -0.64, "mean_bonds_A": {"Al–O": 1.945, "Lu–O": 2.191}, "warning": "The spin–orbit shift of a valence edge with Lu 4f in it is r²SCAN's, and is too large. In LaLuO₃ the DFT code gives 0.21 eV in r²SCAN, and 0.04 eV in the hybrid itself.", "mean_B_O_B_angles_degrees": {"in the plane": 153.2, "across the plane": 150.2}, "electronic_permittivity_r2scan": 4.4, "share_of_exact_exchange": 0.227, "orbitals_of_the_edges_r2scan": {"valence": {"O 2p": 0.813, "Lu 4f": 0.149, "La 5p": 0.016, "La 5d": 0.012, "La 4f": 0.006}, "conduction": {"O 2s": 0.017, "O 2p": 0.031, "Al 3p": 0.01, "Lu 5d": 0.136, "La 5d": 0.247, "La 4f": 0.556}}, "gap_eV": {"r²SCAN": 4.703, "HSE06": 5.991, "dielectric-dependent hybrid": 6.528, "that hybrid with spin–orbit coupling": 6.424}, "structure_before_relaxing_A": {"symbols": ["O", "O", "O", "O", "O", "O", "O", "O", "O", "O", "O", "O", "Al", "Lu", "Lu", "Al", "La", "La", "La", "La"], "cell": [[5.717, 0.0, 0.0], [0.0, 5.717, 0.0], [0.0, 0.0, 7.908545]], "positions": [[1.286325, 1.572175, -0.197732], [4.144825, 1.286325, 0.197732], [1.572175, 4.430675, -0.197732], [4.430675, 4.144825, 0.197732], [0.285823, 0.0, 1.977136], [2.572677, 2.8585, 1.977136], [1.286325, 1.572175, 4.152005], [4.144825, 1.286325, 3.75654], [1.572175, 4.430675, 4.152005], [4.430675, 4.144825, 3.75654], [-0.285823, 0.0, 5.931409], [3.144323, 2.8585, 5.931409], [0.0, 0.0, 0.0], [2.8585, 2.8585, 0.0], [0.0, 0.0, 3.954272], [2.8585, 2.8585, 3.954272], [2.8585, 0.0, 1.977136], [0.0, 2.8585, 1.977136], [2.8585, 0.0, 5.931409], [0.0, 2.8585, 5.931409]]}, "structure_after_relaxing_A": {"symbols": ["O", "O", "O", "O", "O", "O", "O", "O", "O", "O", "O", "O", "Al", "Lu", "Lu", "Al", "La", "La", "La", "La"], "cell": [[5.717, 0.0, 0.0], [0.0, 5.717, 0.0], [0.040899, 0.0, 7.923257]], "positions": [[1.161874, 1.570044, 7.54355], [4.17891, 1.138555, 0.367248], [1.578989, 4.578445, 7.55601], [4.596025, 4.146956, 0.379707], [0.518157, 0.132632, 1.845834], [2.360792, 2.991132, 2.115795], [1.34086, 1.719945, 4.328876], [3.999925, 1.288456, 3.581922], [1.757974, 4.428544, 4.341336], [4.41704, 3.997055, 3.594381], [5.239742, -0.132632, 6.077424], [3.397107, 2.725868, 5.807463], [0.0, -0.0, -0.0], [2.8585, 2.8585, 0.0], [0.02045, -0.0, 3.961629], [2.87895, 2.8585, 3.961629], [2.914919, -0.198466, 1.991524], [-0.03597, 2.660034, 1.970105], [2.84298, 0.198466, 5.931733], [0.076869, 3.056966, 5.953153]]}}, {"material": "Ba₀.₅Ca₀.₅SnO₃", "is_an_ordered_model_of_an_alloy": true, "strains_along_the_cell_vectors_in_the_plane_percent": [0.0, 0.0], "principal_strains_in_the_plane_percent": [0.0, 0.0], "strain_along_the_growth_percent": 0.81, "mean_bonds_A": {"Sn–O": 2.065}, "mean_B_O_B_angles_degrees": {"in the plane": 159.3, "across the plane": 157.4}, "electronic_permittivity_r2scan": 4.14, "share_of_exact_exchange": 0.241, "orbitals_of_the_edges_r2scan": {"valence": {"O 2p": 0.985, "Ba 5p": 0.012}, "conduction": {"O 2s": 0.235, "O 2p": 0.198, "Sn 5s": 0.473, "Ba 5s": 0.005, "Ba 6s": 0.048, "Ca 4s": 0.038}}, "gap_eV": {"r²SCAN": 2.462, "HSE06": 3.368, "dielectric-dependent hybrid": 4.002, "that hybrid with spin–orbit coupling": 4.005}, "structure_before_relaxing_A": {"symbols": ["O", "O", "O", "O", "O", "O", "O", "O", "O", "O", "O", "O", "Sn", "Sn", "Sn", "Sn", "Ba", "Ca", "Ba", "Ca"], "cell": [[5.717, 0.0, 0.0], [0.0, 5.717, 0.0], [0.0, 0.0, 8.086]], "positions": [[1.286325, 1.572175, -0.202126], [4.144825, 1.286325, 0.202126], [1.572175, 4.430675, -0.202126], [4.430675, 4.144825, 0.202126], [0.285883, 0.0, 2.0215], [2.572617, 2.8585, 2.0215], [1.286325, 1.572175, 4.245126], [4.144825, 1.286325, 3.840874], [1.572175, 4.430675, 4.245126], [4.430675, 4.144825, 3.840874], [-0.285883, 0.0, 6.0645], [3.144383, 2.8585, 6.0645], [0.0, 0.0, 0.0], [2.8585, 2.8585, 0.0], [0.0, 0.0, 4.043], [2.8585, 2.8585, 4.043], [2.8585, 0.0, 2.0215], [0.0, 2.8585, 2.0215], [2.8585, 0.0, 6.0645], [0.0, 2.8585, 6.0645]]}, "structure_after_relaxing_A": {"symbols": ["O", "O", "O", "O", "O", "O", "O", "O", "O", "O", "O", "O", "Sn", "Sn", "Sn", "Sn", "Ba", "Ca", "Ba", "Ca"], "cell": [[5.717, 0.0, 0.0], [0.0, 5.717, 0.0], [0.0, 0.0, 8.15131]], "positions": [[1.188573, 1.669909, 7.783559], [4.117809, 1.259318, 0.001447], [1.599191, 4.457682, 8.149864], [4.528427, 4.047091, 0.367752], [0.172769, 0.368871, 2.037828], [2.488313, 2.687357, 2.037828], [1.188573, 1.669909, 4.443407], [4.117809, 1.259318, 4.074209], [1.599191, 4.457682, 4.077102], [4.528427, 4.047091, 3.707904], [5.544231, -0.368871, 6.113483], [3.228687, 3.029643, 6.113483], [-0.0, 0.0, -0.0], [2.8585, 2.8585, -0.0], [-0.0, 0.0, 4.075655], [2.8585, 2.8585, 4.075655], [2.915567, -0.057681, 2.037828], [0.082565, 2.774778, 2.037828], [2.801433, 0.057681, 6.113483], [-0.082565, 2.942222, 6.113483]]}}], "superlattice": {"thicknesses_A": {"Ba₀.₅Ca₀.₅SnO₃": 22.4, "LaAl₀.₅Lu₀.₅O₃": 25.8}, "atoms_held": [1, 3, 6, 8, 11, 14, 17, 20, 23, 26, 29, 31, 34, 36, 39, 42, 45, 48, 51, 53, 56, 59, 63, 66, 70, 73, 76, 79, 82, 85, 89, 92, 95, 98, 102, 105, 108, 111, 115, 118], "structure_before_relaxing_A": {"symbols": ["O", "O", "O", "O", "O", "O", "O", "O", "O", "O", "O", "O", "O", "O", "O", "O", "O", "O", "O", "O", "O", "O", "O", "O", "O", "O", "O", "O", "O", "O", "O", "O", "O", "Sn", "Sn", "Sn", "Sn", "Sn", "Sn", "Sn", "Sn", "Sn", "Sn", "Sn", "Ba", "Ba", "Ba", "Ca", "Ca", "Ca", "Ba", "Ba", "Ca", "Ca", "Ca", "O", "O", "O", "O", "O", "O", "O", "O", "O", "O", "O", "O", "O", "O", "O", "O", "O", "O", "O", "O", "O", "O", "O", "O", "O", "O", "O", "O", "O", "O", "O", "O", "O", "O", "O", "O", "O", "O", "O", "Al", "Al", "Al", "Lu", "Lu", "Lu", "Lu", "Lu", "Lu", "Lu", "Al", "Al", "Al", "La", "La", "La", "La", "La", "La", "La", "La", "La", "La", "La", "La", "La"], "cell": [[5.717, 0.0, 0.0], [0.0, 5.717, 0.0], [0.132922, 0.0, 48.166688]], "positions": [[1.321495, 1.669909, 47.798936], [1.188573, 1.669909, 7.783559], [1.188573, 1.669909, 15.934869], [4.117809, 1.259318, 8.152757], [4.117809, 1.259318, 16.304067], [1.732113, 4.457682, 48.165241], [1.599191, 4.457682, 8.149864], [1.599191, 4.457682, 16.301174], [4.528427, 4.047091, 8.519062], [4.528427, 4.047091, 16.670372], [0.172769, 0.368871, 2.037828], [0.172769, 0.368871, 10.189138], [0.172769, 0.368871, 18.340448], [2.488313, 2.687357, 2.037828], [2.488313, 2.687357, 10.189138], [2.488313, 2.687357, 18.340448], [1.188573, 1.669909, 4.443407], [1.188573, 1.669909, 12.594717], [1.188573, 1.669909, 20.746027], [4.117809, 1.259318, 4.074209], [4.117809, 1.259318, 12.225519], [4.117809, 1.259318, 20.376829], [1.599191, 4.457682, 4.077102], [1.599191, 4.457682, 12.228412], [1.599191, 4.457682, 20.379722], [4.528427, 4.047091, 3.707904], [4.528427, 4.047091, 11.859214], [4.528427, 4.047091, 20.010524], [5.544231, 5.348129, 6.113483], [5.544231, 5.348129, 14.264793], [3.228687, 3.029643, 6.113483], [3.228687, 3.029643, 14.264793], [3.228687, 3.029643, 22.416103], [-0.0, -0.0, -0.0], [5.717, -0.0, 8.15131], [5.717, -0.0, 16.30262], [2.8585, 2.8585, 8.15131], [2.8585, 2.8585, 16.30262], [5.717, -0.0, 4.075655], [5.717, -0.0, 12.226965], [5.717, -0.0, 20.378275], [2.8585, 2.8585, 4.075655], [2.8585, 2.8585, 12.226965], [2.8585, 2.8585, 20.378275], [2.915567, 5.659319, 2.037828], [2.915567, 5.659319, 10.189138], [2.915567, 5.659319, 18.340448], [0.082565, 2.774778, 2.037828], [0.082565, 2.774778, 10.189138], [0.082565, 2.774778, 18.340448], [2.801433, 0.057681, 6.113483], [2.801433, 0.057681, 14.264793], [5.634435, 2.942222, 6.113483], [5.634435, 2.942222, 14.264793], [5.634435, 2.942222, 22.416103], [1.1312, 1.570044, 24.017209], [1.172099, 1.570044, 31.940466], [1.212998, 1.570044, 39.863723], [4.189135, 1.138555, 24.764164], [4.230034, 1.138555, 32.687421], [4.270933, 1.138555, 40.610678], [4.17891, 1.138555, 0.367248], [1.548315, 4.578445, 24.029669], [1.589214, 4.578445, 31.952926], [1.630113, 4.578445, 39.876183], [4.60625, 4.146956, 24.776623], [4.647149, 4.146956, 32.69988], [4.688048, 4.146956, 40.623137], [4.596025, 4.146956, 0.379707], [0.528382, 0.132632, 26.24275], [0.569281, 0.132632, 34.166007], [0.61018, 0.132632, 42.089264], [2.371017, 2.991132, 26.512711], [2.411916, 2.991132, 34.435968], [2.452815, 2.991132, 42.359225], [1.351085, 1.719945, 28.725792], [1.391984, 1.719945, 36.649049], [1.432883, 1.719945, 44.572306], [4.01015, 1.288456, 27.978838], [4.051049, 1.288456, 35.902095], [4.091948, 1.288456, 43.825352], [1.768199, 4.428544, 28.738252], [1.809098, 4.428544, 36.661509], [1.849997, 4.428544, 44.584766], [4.427265, 3.997055, 27.991297], [4.468164, 3.997055, 35.914554], [4.509063, 3.997055, 43.837811], [5.209068, 5.584368, 22.551083], [5.249967, 5.584368, 30.47434], [5.290866, 5.584368, 38.397597], [5.331765, 5.584368, 46.320854], [3.407332, 2.725868, 30.204379], [3.448231, 2.725868, 38.127636], [3.48913, 2.725868, 46.050893], [5.727225, -0.0, 24.396916], [5.768124, -0.0, 32.320173], [5.809023, -0.0, 40.24343], [2.868725, 2.8585, 24.396916], [2.909624, 2.8585, 32.320173], [2.950523, 2.8585, 40.24343], [2.8585, 2.8585, -0.0], [5.747675, -0.0, 28.358545], [5.788574, -0.0, 36.281802], [5.829473, -0.0, 44.205059], [2.889175, 2.8585, 28.358545], [2.930074, 2.8585, 36.281802], [2.970973, 2.8585, 44.205059], [2.925144, 5.518534, 26.38844], [2.966043, 5.518534, 34.311697], [3.006942, 5.518534, 42.234954], [5.691255, 2.660034, 26.367021], [5.732154, 2.660034, 34.290278], [5.773053, 2.660034, 42.213535], [2.812306, 0.198466, 22.405392], [2.853205, 0.198466, 30.328649], [2.894104, 0.198466, 38.251906], [2.935003, 0.198466, 46.175163], [0.087094, 3.056966, 30.350069], [0.127993, 3.056966, 38.273326], [0.168892, 3.056966, 46.196583]]}, "structure_after_relaxing_A": {"symbols": ["O", "O", "O", "O", "O", "O", "O", "O", "O", "O", "O", "O", "O", "O", "O", "O", "O", "O", "O", "O", "O", "O", "O", "O", "O", "O", "O", "O", "O", "O", "O", "O", "O", "Sn", "Sn", "Sn", "Sn", "Sn", "Sn", "Sn", "Sn", "Sn", "Sn", "Sn", "Ba", "Ba", "Ba", "Ca", "Ca", "Ca", "Ba", "Ba", "Ca", "Ca", "Ca", "O", "O", "O", "O", "O", "O", "O", "O", "O", "O", "O", "O", "O", "O", "O", "O", "O", "O", "O", "O", "O", "O", "O", "O", "O", "O", "O", "O", "O", "O", "O", "O", "O", "O", "O", "O", "O", "O", "O", "Al", "Al", "Al", "Lu", "Lu", "Lu", "Lu", "Lu", "Lu", "Lu", "Al", "Al", "Al", "La", "La", "La", "La", "La", "La", "La", "La", "La", "La", "La", "La", "La"], "cell": [[5.717, 0.0, 0.0], [0.0, 5.717, 0.0], [0.132922, 0.0, 48.166688]], "positions": [[1.322723, 1.568531, 47.699138], [1.188573, 1.669909, 7.783559], [1.175039, 1.657678, 15.949954], [4.117809, 1.259318, 8.152757], [4.12065, 1.265455, 16.382434], [1.802667, 4.575117, 47.780224], [1.599191, 4.457682, 8.149864], [1.580291, 4.434848, 16.24706], [4.528427, 4.047091, 8.519062], [4.507371, 4.038887, 16.645952], [0.238103, 0.34891, 2.08681], [0.172769, 0.368871, 10.189138], [0.228922, 0.308271, 18.357452], [2.398452, 2.751896, 2.135153], [2.488313, 2.687357, 10.189138], [2.4194, 2.754205, 18.358288], [1.14555, 1.675049, 4.515411], [1.188573, 1.669909, 12.594717], [1.258215, 1.607309, 20.82447], [4.112334, 1.287956, 4.015163], [4.117809, 1.259318, 12.225519], [4.044873, 1.131949, 20.28883], [1.544546, 4.449438, 4.183553], [1.599191, 4.457682, 12.228412], [1.700677, 4.507371, 20.692871], [4.472268, 4.08652, 3.778909], [4.528427, 4.047091, 11.859214], [4.620457, 3.976876, 19.920945], [5.500112, 5.364835, 6.143569], [5.544231, 5.348129, 14.264793], [3.235775, 3.012432, 6.131818], [3.228687, 3.029643, 14.264793], [3.403455, 2.851208, 22.32068], [-0.000124, -0.035528, 0.049113], [5.717, 0.0, 8.15131], [5.710672, -0.02337, 16.313921], [2.8585, 2.8585, 8.15131], [2.839398, 2.850203, 16.304421], [5.695411, 0.004732, 4.117229], [5.717, 0.0, 12.226965], [5.717396, -0.019865, 20.430882], [2.815411, 2.863715, 4.116509], [2.8585, 2.8585, 12.226965], [2.916141, 2.84221, 20.374513], [2.89469, 5.631002, 2.053428], [2.915567, 5.659319, 10.189138], [2.89268, 5.61009, 18.361002], [0.039283, 2.731679, 2.284625], [0.082565, 2.774778, 10.189138], [0.029958, 2.697147, 18.244411], [2.801055, 0.065173, 6.120282], [2.801433, 0.057681, 14.264793], [5.633546, 2.969865, 6.162896], [5.634435, 2.942222, 14.264793], [5.768885, 3.073569, 22.487206], [1.132304, 1.554798, 23.983839], [1.172099, 1.570044, 31.940466], [1.221671, 1.562902, 39.843944], [4.169162, 1.088235, 24.661691], [4.230034, 1.138555, 32.687421], [4.280993, 1.136447, 40.593542], [4.034543, 1.051754, 0.044056], [1.576157, 4.589408, 24.067457], [1.589214, 4.578445, 31.952926], [1.632976, 4.568547, 39.864131], [4.61131, 4.154909, 24.757511], [4.647149, 4.146956, 32.69988], [4.688333, 4.143843, 40.602442], [4.769471, 3.913114, 0.463312], [0.519162, 0.151051, 26.230356], [0.569281, 0.132632, 34.166007], [0.623011, 0.123315, 42.039866], [2.379341, 2.982236, 26.504606], [2.411916, 2.991132, 34.435968], [2.457803, 2.954174, 42.327493], [1.360377, 1.718405, 28.72626], [1.391984, 1.719945, 36.649049], [1.441736, 1.68951, 44.531918], [4.014643, 1.287168, 27.963105], [4.051049, 1.288456, 35.902095], [4.111175, 1.278591, 43.818855], [1.77912, 4.431053, 28.724735], [1.809098, 4.428544, 36.661509], [1.852956, 4.403971, 44.500688], [4.438988, 3.991512, 27.974281], [4.468164, 3.997055, 35.914554], [4.508933, 3.98649, 43.759854], [5.271115, 5.460414, 22.426886], [5.251855, 5.583531, 30.467656], [5.290866, 5.584368, 38.397597], [5.348342, 5.436948, 46.201864], [3.414119, 2.72629, 30.200822], [3.448231, 2.725868, 38.127636], [3.486068, 2.765959, 46.01468], [5.759571, -0.014812, 24.367939], [5.768124, 0.0, 32.320173], [5.81422, -0.004638, 40.218107], [2.854164, 2.848866, 24.390934], [2.909624, 2.8585, 32.320173], [2.95512, 2.852614, 40.2258], [2.917387, 2.866088, 0.037119], [5.752949, 0.002795, 28.34591], [5.788574, 0.0, 36.281802], [5.84974, -0.038552, 44.121326], [2.898506, 2.853778, 28.350848], [2.930074, 2.8585, 36.281802], [2.97647, 2.86547, 44.167195], [2.933518, 5.503763, 26.378337], [2.966043, 5.518534, 34.311697], [3.01866, 5.510077, 42.198089], [5.697538, 2.660011, 26.32048], [5.732154, 2.660034, 34.290278], [5.784985, 2.648642, 42.176285], [2.839092, 0.164435, 22.500051], [2.855018, 0.197766, 30.322555], [2.894104, 0.198466, 38.251906], [2.955213, 0.23574, 46.083481], [0.091619, 3.056659, 30.337794], [0.127993, 3.056966, 38.273326], [0.167764, 3.000148, 46.145128]]}}, "run_times": ["r²SCAN relaxation of a strained layer in the DFT code, 4 runs (20 atoms): 74 to 105 s each on 16 vCPUs (AMD EPYC, Intel Xeon).", "r²SCAN bands and permittivity of a strained layer in the DFT code, 2 runs (20 atoms): 109 to 231 s each on 16 vCPUs (AMD EPYC).", "r²SCAN, HSE06, dielectric-dependent hybrid and spin–orbit levels of a strained layer in the DFT code, 2 runs (20 atoms): 137 to 157 s each on 16 vCPUs (AMD EPYC).", "r²SCAN relaxation of the superlattice (120 atoms): 278 s on 16 vCPUs (AMD EPYC)."]}